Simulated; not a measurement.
{"material": "amorphous Si₂₂Sb₁₂Se₃₉Te₂₇", "nominal_atomic_percent": {"Sb": 12.0, "Se": 39.0, "Si": 22.0, "Te": 27.0}, "how_its_cells_were_made": "A learned potential (a NEP) cooled 6 melts of about 100 atoms (starting temperature 1200 K) at 0.7 K/ps, under 0.3 GPa, and another, PET-MAD, annealed them. VASP, in r²SCAN+rVV10 without spin, then relaxed each glass's atoms and volume at 0 K. The melts were cooled under a load, which was chosen to bring six trial glasses near their measured densities. So fast a quench leaves more disorder than a real glass has, and the composition may really crystallise or unmix.", "cell": "Number 3 of 6. One cell's values scatter about the glass's.", "atoms_in_the_cell": {"Sb": 12, "Se": 39, "Si": 22, "Te": 27}, "structure": {"method": "A learned potential's quench, last relaxed in r²SCAN+rVV10 by our DFT code.", "cubic_cell_side_angstrom": 15.086, "positions_angstrom": {"Sb": [[1.77, 13.64, 14.35], [8.51, 14.75, 7.42], [3.68, 9.18, 9.71], [14.07, 3.74, 14.29], [8.99, 6.26, 10.94], [13.9, 12.13, 1.41], [12.39, 13.05, 13.03], [4.8, 0.62, 14.28], [9.71, 2.59, 11.08], [8.69, 10.76, 3.5], [8.5, 11.3, 14.44], [2.23, 8.25, 14.73]], "Se": [[11.07, 8.04, 8.35], [9.34, 13.7, 10.74], [12.43, 6.96, 5.11], [4.2, 1.36, 8.04], [5.88, 12.56, 7.38], [14.89, 8.12, 2.59], [0.12, 11.0, 4.53], [14.53, 4.63, 2.74], [6.68, 7.79, 2.56], [6.43, 11.38, 10.97], [14.81, 12.68, 7.57], [4.36, 13.15, 14.37], [9.42, 1.53, 1.96], [1.96, 0.51, 11.16], [10.48, 5.07, 1.74], [1.36, 11.79, 1.02], [13.79, 3.26, 5.91], [13.74, 5.74, 8.51], [1.07, 6.29, 5.61], [0.51, 0.75, 7.8], [4.71, 6.17, 5.54], [1.76, 4.19, 8.43], [10.38, 3.48, 5.06], [14.33, 6.37, 14.46], [3.69, 9.32, 3.53], [6.6, 9.05, 6.09], [3.16, 12.74, 9.54], [2.96, 13.32, 5.61], [3.04, 9.85, 7.23], [14.63, 9.02, 7.68], [7.25, 4.02, 0.21], [1.6, 7.72, 10.34], [8.88, 10.84, 8.28], [10.92, 4.69, 10.16], [2.59, 6.05, 1.1], [8.29, 5.87, 7.21], [2.27, 2.35, 5.14], [5.47, 1.25, 1.67], [11.77, 10.9, 5.99]], "Si": [[5.38, 8.06, 4.42], [13.01, 7.48, 7.27], [8.67, 11.53, 10.47], [0.2, 1.53, 5.68], [5.44, 12.97, 9.59], [0.07, 4.79, 6.99], [3.94, 1.34, 10.3], [0.7, 12.99, 5.52], [9.32, 3.56, 3.03], [9.45, 4.59, 14.81], [7.49, 1.81, 0.78], [3.63, 12.03, 7.39], [11.4, 13.79, 9.66], [1.7, 2.56, 12.25], [11.1, 10.32, 8.11], [6.28, 6.99, 7.02], [5.34, 9.57, 1.94], [2.23, 2.2, 7.41], [14.0, 10.83, 6.47], [8.3, 3.92, 5.95], [14.45, 6.49, 4.11], [0.34, 6.24, 1.37]], "Te": [[4.81, 9.37, 14.59], [2.92, 6.84, 12.32], [13.69, 14.57, 15.02], [5.49, 6.99, 9.38], [7.92, 14.8, 4.7], [6.44, 11.84, 2.21], [12.95, 10.21, 14.62], [1.59, 2.54, 14.73], [9.95, 9.7, 1.18], [6.07, 0.05, 10.73], [3.88, 3.57, 11.42], [14.63, 3.63, 11.54], [11.3, 14.81, 7.37], [14.59, 14.76, 4.13], [9.88, 13.32, 3.53], [9.83, 10.08, 12.16], [12.69, 0.22, 11.16], [15.04, 9.87, 12.78], [9.51, 6.82, 13.7], [10.29, 13.46, 14.89], [7.57, 0.3, 13.86], [7.01, 4.15, 3.8], [0.54, 12.4, 12.02], [7.35, 4.07, 11.46], [12.52, 11.48, 9.83], [10.8, 2.75, 13.71], [7.8, 2.37, 7.86]]}}, "density": {"method": "The volume that VASP's r²SCAN+rVV10 gave after the learned potential's quench.", "known_error": "It was about 4% under the measured density in 32 chalcogenide glasses and films.", "g_per_cm3": 4.16}, "thermal_conductivity": {"method": "Calculated by the harmonic theory of Allen and Feldman, in r²SCAN+rVV10 without spin, by our plane-wave PAW DFT code. That relaxed the cell's atoms again at its volume, to 0.003 eV/Å, and found its force constants by perturbation theory, at 300 eV and Γ. They were interpolated to 4×4×4 wavevectors, with the long-ranged forces of the Born charges. A mode's diffusivity sums its couplings to the others by the heat flux, and we gave that sum's delta function a Gaussian's standard deviation of 0.4 meV, which is four spacings of the lower half of the modes. The modes have Bose–Einstein statistics, and the structure is frozen at every temperature. Anharmonicity, the long free paths of sound waves, any electrons' heat and a film's interfaces are left out.", "known_error": "It usually reads low, and it failed its check on changes. For about 35 chalcogenide glasses and films at room temperature, it gave a median of about 0.75 of the measured value, and 0.6 to 1.15 for eight in ten. Most bulk selenides read about 0.7, as did Ge₂Sb₂Te₅, the best-measured film, while one laboratory's films and two Te-rich glasses mostly read high. It followed the changes among bulk Ge–Ga–Se glasses, but among like tellurides it did worse than assuming none. Other temperatures are unchecked, and many such glasses soften or crystallise below 600 K.", "at_300_k_w_per_m_k": 0.121, "along_x_y_and_z_at_300_k_w_per_m_k": [0.125, 0.124, 0.114], "by_temperature_w_per_m_k": {"100 K": 0.107, "150 K": 0.114, "200 K": 0.117, "250 K": 0.12, "300 K": 0.121, "400 K": 0.123, "500 K": 0.124, "600 K": 0.124}}, "dielectric_response": {"method": "Perturbation theory in r²SCAN+rVV10 by our DFT code, on one shifted k-point, with the ions' part from the harmonic modes at Γ. One soft mode can dominate that part in a cell.", "known_error": "These weren't checked against measurements, and defect levels in a quenched cell's gap can inflate them. In 99 chalcogenide cells the electronic constant was a median 6% above that of a method in VASP, and the static one 9%. In this cell, the program warned that the k-points may be too few for this response.", "electronic_dielectric_constant": 6.71, "static_dielectric_constant": 9.67, "mean_born_charges_e": {"Sb": 2.06, "Se": -1.35, "Si": 2.28, "Te": -0.82}}, "run_times": ["r²SCAN+rVV10 relaxation, perturbation theory with a field and Allen–Feldman sums in our DFT code (100 atoms): 1,311 s on 16 vCPUs (AMD EPYC)."]}